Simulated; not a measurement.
{"formula": "CaF2", "space_group": "Fm-3m", "property": "a dopant's or impurity's charge states, levels and formation energy", "of": {"defect": "Bi on Ca's site"}, "series": ["Guests on Ca's site in CaF2 (Fm-3m)", "Bi on Ca's site in different crystals"], "results": {"r²SCAN": {"method": {"name": "r²SCAN supercell at one k-point, searched from several starting structures in PBEsol, corrected for its size, and set against HSE06's band edges, with the energies of the states that are stable or nearly so from a larger supercell of 117 atoms", "program": "VASP 6.6.1 for the supercells and the alignment of the band edges, and our DFT code for the host's permittivities, gap in HSE06 and competing phases, with our own scripts for the search, the relaxations and the size correction", "known_error": "As it's run here, against 16 measured levels of s and p elements on a site (12 in Si or Ge), this method was 0.09 eV off on average, or 7% of the gap (34% at worst), where guessing mid-gap is 31% off. That passed our mark. It gave no value for 2 more. The tests of the method as it's run here weren't blind: the calculation, and our rules for which values count, were refined after results on those cases had been seen, though nothing was fitted to them. Formation energies were checked only for 8 interstitial 3d metals in Si, and were 0.43 eV (16%) from measured ones on average, and mostly too low.", "formation_energies": "They are VASP's, all raised by 0.09 eV, which is our DFT code's difference from it on single points at a charge of +1, each with its own elements. That is because VASP's PAW files here are lighter. At a charge of +3 the shifted energy still lies about 0.30 eV above our DFT code's."}, "values": {"host_band_gap_in_HSE06_eV": 9.44, "stable_charges": [3, 2, 1, -1, -2, -3], "further_charges_may_be_stable": true, "transition_levels": [{"charges": "+3/+2", "above_valence_band_eV": 0.56, "below_conduction_band_eV": 8.89}, {"charges": "+2/+1", "above_valence_band_eV": 1.12, "below_conduction_band_eV": 8.33}, {"charges": "+1/-1", "above_valence_band_eV": 7.11, "below_conduction_band_eV": 2.34}, {"charges": "-1/-2", "above_valence_band_eV": 7.64, "below_conduction_band_eV": 1.81}, {"charges": "-2/-3", "above_valence_band_eV": 8.01, "below_conduction_band_eV": 1.43}], "formation_energy_with_fermi_level_at_valence_band_top_eV": {"+3": -6.48, "+2": -5.92, "+1": -4.8, "0": 2.4, "-1": 9.41, "-2": 17.04, "-3": 25.05}, "formation_energy_with_fermi_level_in_mid_gap_eV": -0.08, "growth_for_these_energies": {"favours_the_defect": "most", "chemical_potentials_from_elements_at_0_K_eV": {"Bi": 0.0, "Ca": -5.75}, "in_equilibrium_with": ["elemental Bi", "solid BiF₃ from the Materials Project"]}, "unpaired_electrons": {"+3": 0, "+2": 1, "+1": 0, "-1": 0, "-2": 1, "-3": 0}, "capture_of_a_carrier": {"charge_before": -1, "captures": "hole", "zero_phonon_line_eV": 7.01, "relaxation_energy_eV": 1.97, "mean_phonon_energy_meV": null, "huang_rhys_factor": null, "classical_barrier_to_nonradiative_capture_eV": null, "emission_peak_if_radiative_eV": 5.04, "emission_width_at_300_K_eV": null}}, "bader_charges": {"method": "Bader's partition of r²SCAN's density in our DFT code, on VASP's structures and spins, in units of e. They are usually much smaller than formal charges.", "by_the_cell's_charge": {"+3": {"guest": 2.99, "atom_that_it_replaces": 1.69, "nearest_neighbours": [{"element": "F", "count": 8, "mean_charge": -0.71, "in_the_perfect_crystal": -0.85}]}, "+2": {"guest": 2.59, "atom_that_it_replaces": 1.69, "nearest_neighbours": [{"element": "F", "count": 8, "mean_charge": -0.76, "in_the_perfect_crystal": -0.85}]}, "+1": {"guest": 2.28, "atom_that_it_replaces": 1.69, "nearest_neighbours": [{"element": "F", "count": 8, "mean_charge": -0.82, "in_the_perfect_crystal": -0.85}]}, "−1": {"guest": 0.9, "atom_that_it_replaces": 1.69, "nearest_neighbours": [{"element": "F", "count": 6, "mean_charge": -0.83, "in_the_perfect_crystal": -0.85}]}, "−2": {"guest": 0.2, "atom_that_it_replaces": 1.69, "nearest_neighbours": [{"element": "F", "count": 2, "mean_charge": -0.83, "in_the_perfect_crystal": -0.85}]}, "−3": {"guest": -0.52, "atom_that_it_replaces": 1.69, "nearest_neighbours": [{"element": "F", "count": 2, "mean_charge": -0.84, "in_the_perfect_crystal": -0.85}]}}}, "second_code": {"method": "Our DFT code repeated the stable states in r²SCAN as single points on VASP's structures and spins, with its own PAW files and its own energies of the elements. It then searched each for a lower electronic state, with the spin free and the atoms held. The structures, the band edges, any change in a larger supercell and any hydrogen-like estimate are taken from the first calculation, so those aren't checked.", "levels_above_valence_band": {"(+3/+2)": {"VASP_eV": 0.56, "dft_eV": 0.78, "difference_as_percent_of_the_gap": 2.4}, "(+2/+1)": {"VASP_eV": 1.12, "dft_eV": 1.2, "difference_as_percent_of_the_gap": 0.8}, "(+1/−1)": {"VASP_eV": 7.11, "dft_eV": 7.05, "difference_as_percent_of_the_gap": -0.5}, "(−1/−2)": {"VASP_eV": 7.64, "dft_eV": 7.53, "difference_as_percent_of_the_gap": -1.1}, "(−2/−3)": {"VASP_eV": 8.01, "dft_eV": 7.96, "difference_as_percent_of_the_gap": -0.6}}, "formation_energy_from_the_elements_in_mid_gap": {"VASP_eV": 5.57, "dft_eV": 5.66, "difference_as_percent": 1.7}, "search_by_charge": {"+3": "It found no state more than 0.05 eV lower.", "+2": "It found no state more than 0.05 eV lower.", "+1": "It found no state more than 0.05 eV lower.", "−1": "It found no state more than 0.05 eV lower.", "−2": "It found no state more than 0.05 eV lower.", "−3": "It found no state more than 0.05 eV lower."}}, "g0w0": {"method": "Our DFT code ran G₀W₀ from r²SCAN, without spin–orbit coupling, on the host's own cell, with a k-mesh of 4×4×4, and on the defect's closed shells, with the supercell's 60 sites and one k-point. A closed shell's quasiparticle gives the level with the atoms held, and our own code corrects that for the cell's size, taking its charge as a point. VASP's energy of the relaxation that follows is added where an electron leaves, and subtracted where one arrives. A level that takes several electrons at once is the mean of its steps. These levels weren't converged in the cell's size or checked against measurements, and a d or f level can depend strongly on the functional from which G₀W₀ starts.", "host's_gap_eV": 11.57, "levels": {"(+3/+2)": {"r²SCAN's_level_as_percent_of_HSE06's_gap": 6, "G₀W₀'s_level_above_its_valence_band_eV": 1.56, "as_percent_of_its_gap": 13, "steps": [{"from_charge": 3, "to_charge": 2, "G₀W₀'s_level_with_the_atoms_held_eV": 3.45, "r²SCAN's_relaxation_energy_eV": 1.51, "change_in_a_larger_supercell_eV": -0.38}]}, "(+2/+1)": {"r²SCAN's_level_as_percent_of_HSE06's_gap": 12, "G₀W₀'s_level_above_its_valence_band_eV": 1.77, "as_percent_of_its_gap": 15, "steps": [{"from_charge": 1, "to_charge": 2, "G₀W₀'s_level_with_the_atoms_held_eV": 0.71, "r²SCAN's_relaxation_energy_eV": 1.04, "change_in_a_larger_supercell_eV": 0.02}]}, "(+1/−1)": {"r²SCAN's_level_as_percent_of_HSE06's_gap": 75, "G₀W₀'s_level_above_its_valence_band_eV": 8.53, "as_percent_of_its_gap": 74, "steps": [{"from_charge": 1, "to_charge": 0, "G₀W₀'s_level_with_the_atoms_held_eV": 10.72, "r²SCAN's_relaxation_energy_eV": 1.94, "change_in_a_larger_supercell_eV": -0.06}, {"from_charge": -1, "to_charge": 0, "G₀W₀'s_level_with_the_atoms_held_eV": 6.33, "r²SCAN's_relaxation_energy_eV": 1.97, "change_in_a_larger_supercell_eV": 0.03}]}, "(−1/−2)": {"r²SCAN's_level_as_percent_of_HSE06's_gap": 81, "G₀W₀'s_level_above_its_valence_band_eV": 9.08, "as_percent_of_its_gap": 78, "steps": [{"from_charge": -1, "to_charge": -2, "G₀W₀'s_level_with_the_atoms_held_eV": 11.02, "r²SCAN's_relaxation_energy_eV": 1.9, "change_in_a_larger_supercell_eV": -0.03}]}, "(−2/−3)": {"r²SCAN's_level_as_percent_of_HSE06's_gap": 85, "G₀W₀'s_level_above_its_valence_band_eV": 9.49, "as_percent_of_its_gap": 82, "steps": [{"from_charge": -3, "to_charge": -2, "G₀W₀'s_level_with_the_atoms_held_eV": 7.97, "r²SCAN's_relaxation_energy_eV": 1.42, "change_in_a_larger_supercell_eV": 0.09}]}}}}, "HSE06": {"method": {"name": "HSE06 supercell at one k-point, with the atoms relaxed from where r²SCAN left them after a search in PBEsol, and corrected for its size, with r²SCAN's changes of energy in a larger supercell of 117 atoms", "program": "Our DFT code, after the semilocal runs in VASP 6.6.1, with our own scripts for the search, the relaxations and the size correction", "known_error": "As it's run here, against 18 measured levels of s and p elements on a site (13 in Si or Ge), this method was 0.08 eV off on average, or 9% of the gap (36% at worst), and mostly too high, where guessing mid-gap is 32% off. That passed our mark. The tests of the method as it's run here weren't blind: the calculation, and our rules for which values count, were refined after results on those cases had been seen, though nothing was fitted to them."}, "values": {"host_band_gap_eV": 9.44, "stable_charges": [3, 2, 1, -1, -2, -3], "further_charges_may_be_stable": true, "transition_levels": [{"charges": "+3/+2", "above_valence_band_eV": 0.74, "below_conduction_band_eV": 8.7}, {"charges": "+2/+1", "above_valence_band_eV": 1.19, "below_conduction_band_eV": 8.26}, {"charges": "+1/-1", "above_valence_band_eV": 7.11, "below_conduction_band_eV": 2.33}, {"charges": "-1/-2", "above_valence_band_eV": 7.53, "below_conduction_band_eV": 1.92}, {"charges": "-2/-3", "above_valence_band_eV": 8.1, "below_conduction_band_eV": 1.34}]}}, "DD-RSH-CAM": {"method": {"name": "DD-RSH-CAM supercell at one k-point, with the atoms relaxed from where r²SCAN left them after a search in PBEsol, and corrected for its size, with r²SCAN's changes of energy in a larger supercell of 117 atoms", "program": "Our DFT code, after the semilocal runs in VASP 6.6.1, with our own scripts for the search, the relaxations and the size correction", "known_error": "As it's run here, against 16 measured levels of s and p elements on a site (13 in Si or Ge), this method was 0.10 eV off on average, or 10% of the gap (42% at worst), and mostly too high, where guessing mid-gap is 31% off. That passed our mark. It gave no value for 2 more. The tests of the method as it's run here weren't blind: the calculation, and our rules for which values count, were refined after results on those cases had been seen, though nothing was fitted to them."}, "values": {"host_band_gap_eV": 13.34, "stable_charges": [3, 1, -1, -2, -3], "further_charges_may_be_stable": true, "transition_levels": [{"charges": "+3/+1", "above_valence_band_eV": 3.8, "below_conduction_band_eV": 9.54}, {"charges": "+1/-1", "above_valence_band_eV": 9.8, "below_conduction_band_eV": 3.55}, {"charges": "-1/-2", "above_valence_band_eV": 10.19, "below_conduction_band_eV": 3.15}, {"charges": "-2/-3", "above_valence_band_eV": 10.86, "below_conduction_band_eV": 2.49}]}}}, "formation_energy_from_the_elements_in_mid_gap": {"about": "The guest comes from its element at 0 K, and any atom that it replaces returns to its own, so no compound limits their chemical potentials. The Fermi level is in the middle of HSE06's gap, and each method has its own lowest charge there. The elements have r²SCAN's structures and magnetic orders in each method, but for weak moments and moves worth under 0.05 eV, and any change that r²SCAN found in a larger supercell is added in each. Unless it's noted otherwise, the r²SCAN and rev-vdW-DF2 values are VASP's, shifted by our DFT code's difference from it on single points in r²SCAN. The HSE06 value comes from the same code and supercells as its levels, with no dispersion forces. The rev-vdW-DF2 value comes from single points in VASP on r²SCAN's structures and spins, at each charge within 0.5 eV of the lowest in r²SCAN. HSE06's and rev-vdW-DF2's formation energies haven't been checked against measurements.", "r²SCAN": {"program": "VASP, shifted towards our DFT code", "charge": 1, "energy_eV": 5.66}, "HSE06": {"program": "our DFT code", "charge": 1, "energy_eV": 5.69, "by_charge_with_fermi_level_at_valence_band_top_eV": {"+3": -0.96, "+2": -0.22, "+1": 0.96, "−1": 15.2, "−2": 22.72, "−3": 30.83}}, "rev-vdW-DF2": {"program": "VASP, shifted towards our DFT code", "charge": 1, "energy_eV": 5.5}, "agreement": {"on_the_sign": "they agree", "spread_eV": 0.19, "spread_as_percent_of_the_mean_size": 3}}, "explaining_quantities": {"about": "These are for the first supercell, and the charges that came out stable, except those whose energy is only an estimate. Each functional relaxes from the last one's structure, and stops once it's predicted to gain under 8 meV more (16 in r²SCAN, after its first step), so distances may be a few hundredths of an Å off its own minimum, or still the last one's. One k-point can split bonds that should be equal, by as much as 6% for a soft centre in a narrow gap, and so a splitting of that size doesn't show a real distortion. A guest's move off its site may be false too. Orbitals are Kohn–Sham ones at the supercell's one k-point, which misses the band edges, and count from that functional's own valence-band top with no correction for the cell's charge, so they aren't transition levels. The nearest atoms needn't all be bonded.", "host_band_edges_on_r²SCAN's_structure_with_the_mean_potentials_aligned": {"r²SCAN": {"valence_band_top_eV": 0.0, "conduction_band_bottom_eV": 8.04}, "HSE06": {"valence_band_top_eV": -1.04, "conduction_band_bottom_eV": 8.41}}, "host_static_permittivity_in_r²SCAN_principal_values": [7.2, 7.2, 7.2], "r²SCAN": {"moments_and_shares": "within VASP's atomic spheres", "nearest_atoms_of_the_replaced_atom_Å": {"F": [2.35, 2.35, 2.35, 2.35, 2.35, 2.35, 2.35, 2.35]}, "by_charge": {"+3": {"nearest_atoms_Å": {"F": [2.13, 2.13, 2.13, 2.13, 2.14, 2.14, 2.14, 2.14]}, "guest_off_its_site_Å": 0.01, "largest_move_of_a_host_atom_Å": 0.22, "the_cell's_moment_μB": 0, "highest_filled_orbital": {"eV": -0.22, "percent_on_the_guest": 0}, "lowest_empty_orbital": {"eV": 1.33, "percent_on_the_guest": 34}}, "+2": {"nearest_atoms_Å": {"F": [2.24, 2.24, 2.24, 2.24, 2.24, 2.24, 2.24, 2.24]}, "guest_off_its_site_Å": 0.0, "largest_move_of_a_host_atom_Å": 0.12, "the_cell's_moment_μB": 1, "moment_on_the_guest_μB": 0.22, "highest_filled_orbital": {"eV": 0.54, "percent_on_the_guest": 28}, "lowest_empty_orbital": {"eV": 1.06, "percent_on_the_guest": 30}}, "+1": {"no_atom_moved_in_this_functional": true, "nearest_atoms_Å": {"F": [2.35, 2.35, 2.35, 2.35, 2.35, 2.35, 2.35, 2.35]}, "guest_off_its_site_Å": 0.0, "largest_move_of_a_host_atom_Å": 0.06, "the_cell's_moment_μB": 0, "highest_filled_orbital": {"eV": 0.65, "percent_on_the_guest": 24}, "lowest_empty_orbital": {"eV": 7.5, "percent_on_the_guest": 64}}, "-1": {"no_atom_moved_in_this_functional": true, "nearest_atoms_Å": {"F": [2.29, 2.38, 2.4, 2.55, 2.65, 2.66, 2.95, 3.2]}, "guest_off_its_site_Å": 0.5, "largest_move_of_a_host_atom_Å": 2.27, "the_cell's_moment_μB": 0, "highest_filled_orbital": {"eV": 4.83, "percent_on_the_guest": 74}, "lowest_empty_orbital": {"eV": 6.9, "percent_on_the_guest": 66}}, "-2": {"nearest_atoms_Å": {"F": [2.29, 2.44, 2.8, 2.88, 2.92, 2.98, 3.14], "Ca": [3.24]}, "guest_off_its_site_Å": 0.75, "largest_move_of_a_host_atom_Å": 2.22, "the_cell's_moment_μB": 1, "moment_on_the_guest_μB": 0.55, "highest_filled_orbital": {"eV": 5.01, "percent_on_the_guest": 76}, "lowest_empty_orbital": {"eV": 6.38, "percent_on_the_guest": 73}}, "-3": {"nearest_atoms_Å": {"F": [2.4, 2.41, 3.18, 3.21], "Ca": [3.24, 3.25, 3.26, 3.26]}, "guest_off_its_site_Å": 0.9, "largest_move_of_a_host_atom_Å": 1.64, "the_cell's_moment_μB": 0, "highest_filled_orbital": {"eV": 5.3, "percent_on_the_guest": 77}, "lowest_empty_orbital": {"eV": 6.96, "percent_on_the_guest": 64}}}}, "HSE06": {"moments_and_shares": "Hirshfeld's and Voronoi's, in our DFT code", "nearest_atoms_of_the_replaced_atom_Å": {"F": [2.35, 2.35, 2.35, 2.35, 2.35, 2.35, 2.35, 2.35]}, "by_charge": {"+3": {"nearest_atoms_Å": {"F": [2.11, 2.11, 2.11, 2.11, 2.11, 2.11, 2.11, 2.11]}, "guest_off_its_site_Å": 0.0, "largest_move_of_a_host_atom_Å": 0.25, "the_cell's_moment_μB": 0, "highest_filled_orbital": {"eV": -0.21, "percent_on_the_guest": 0}, "lowest_empty_orbital": {"eV": 3.23, "percent_on_the_guest": 31}}, "+2": {"nearest_atoms_Å": {"F": [2.22, 2.22, 2.23, 2.22, 2.23, 2.23, 2.23, 2.23]}, "guest_off_its_site_Å": 0.0, "largest_move_of_a_host_atom_Å": 0.13, "the_cell's_moment_μB": 1, "moment_on_the_guest_μB": 0.27, "highest_filled_orbital": {"eV": 1.29, "percent_on_the_guest": 27}, "lowest_empty_orbital": {"eV": 2.71, "percent_on_the_guest": 29}}, "+1": {"no_atom_moved_in_this_functional": true, "nearest_atoms_Å": {"F": [2.35, 2.35, 2.35, 2.35, 2.35, 2.35, 2.35, 2.35]}, "guest_off_its_site_Å": 0.0, "largest_move_of_a_host_atom_Å": 0.06, "the_cell's_moment_μB": 0, "highest_filled_orbital": {"eV": 1.04, "percent_on_the_guest": 23}, "lowest_empty_orbital": {"eV": 8.91, "percent_on_the_guest": 36}}, "-1": {"nearest_atoms_Å": {"F": [2.37, 2.39, 2.57, 2.69, 2.7, 2.95, 3.2]}, "guest_off_its_site_Å": 0.53, "largest_move_of_a_host_atom_Å": 2.27, "the_cell's_moment_μB": 0, "highest_filled_orbital": {"eV": 5.54, "percent_on_the_guest": 53}, "lowest_empty_orbital": {"eV": 8.33, "percent_on_the_guest": 42}}, "-2": {"nearest_atoms_Å": {"F": [2.27, 2.44, 2.81, 2.87, 2.95, 2.99, 3.15], "Ca": [3.27]}, "guest_off_its_site_Å": 0.74, "largest_move_of_a_host_atom_Å": 2.2, "the_cell's_moment_μB": 1, "moment_on_the_guest_μB": 0.63, "highest_filled_orbital": {"eV": 5.69, "percent_on_the_guest": 55}, "lowest_empty_orbital": {"eV": 7.66, "percent_on_the_guest": 51}}, "-3": {"nearest_atoms_Å": {"F": [2.39, 2.4, 3.2, 3.24], "Ca": [3.25, 3.25, 3.25, 3.27]}, "guest_off_its_site_Å": 0.91, "largest_move_of_a_host_atom_Å": 1.6, "the_cell's_moment_μB": 0, "highest_filled_orbital": {"eV": 6.02, "percent_on_the_guest": 57}, "lowest_empty_orbital": {"eV": 8.41, "percent_on_the_guest": 41}}}}, "DD-RSH-CAM": {"moments_and_shares": "Hirshfeld's and Voronoi's, in our DFT code", "nearest_atoms_of_the_replaced_atom_Å": {"F": [2.35, 2.35, 2.35, 2.35, 2.35, 2.35, 2.35, 2.35]}, "by_charge": {"+3": {"nearest_atoms_Å": {"F": [2.05, 2.06, 2.06, 2.06, 2.06, 2.06, 2.06, 2.07]}, "guest_off_its_site_Å": 0.01, "largest_move_of_a_host_atom_Å": 0.3, "the_cell's_moment_μB": 0, "highest_filled_orbital": {"eV": -0.19, "percent_on_the_guest": 0}, "lowest_empty_orbital": {"eV": 8.03, "percent_on_the_guest": 36}}, "+1": {"nearest_atoms_Å": {"F": [2.33, 2.33, 2.33, 2.33, 2.33, 2.33, 2.33, 2.33]}, "guest_off_its_site_Å": 0.0, "largest_move_of_a_host_atom_Å": 0.06, "the_cell's_moment_μB": 0, "highest_filled_orbital": {"eV": 2.06, "percent_on_the_guest": 31}, "lowest_empty_orbital": {"eV": 13.01}}, "-1": {"nearest_atoms_Å": {"F": [2.2, 2.35, 2.36, 2.62, 2.74, 2.76, 3.01, 3.29]}, "guest_off_its_site_Å": 0.57, "largest_move_of_a_host_atom_Å": 2.3, "the_cell's_moment_μB": 0, "highest_filled_orbital": {"eV": 7.0, "percent_on_the_guest": 56}, "lowest_empty_orbital": {"eV": 12.25, "percent_on_the_guest": 41}}, "-2": {"nearest_atoms_Å": {"F": [2.26, 2.44, 2.85, 2.9, 3.01, 3.03, 3.22], "Ca": [3.27]}, "guest_off_its_site_Å": 0.76, "largest_move_of_a_host_atom_Å": 2.2, "the_cell's_moment_μB": 1, "moment_on_the_guest_μB": 0.66, "highest_filled_orbital": {"eV": 7.25, "percent_on_the_guest": 58}, "lowest_empty_orbital": {"eV": 11.46, "percent_on_the_guest": 52}}, "-3": {"nearest_atoms_Å": {"F": [2.39, 2.4, 3.26, 3.29], "Ca": [3.26, 3.26, 3.26, 3.28]}, "guest_off_its_site_Å": 0.91, "largest_move_of_a_host_atom_Å": 1.56, "the_cell's_moment_μB": 0, "highest_filled_orbital": {"eV": 7.63, "percent_on_the_guest": 59}, "lowest_empty_orbital": {"eV": 12.3, "percent_on_the_guest": 40}}}}}, "structure": {"host": {"relaxed_in": "r²SCAN", "relaxed_by": "our DFT code", "cell": {"a": 5.438}, "sites": [["Ca", "4a", 0, 0, 0], ["F", "8c", 0.25, 0.25, 0.25]], "starting_structure": "a measured one from the Crystallography Open Database"}, "defect_in_r²SCAN": {"supercell_vectors_Å": [[-2.719, 5.438, 8.157], [8.157, 5.438, 2.719], [-8.157, 5.438, -2.719]], "the_16_nearest_atoms_from_the_guest_by_charge_Å": {"+3": [["F", 1.23, -1.23, -1.22], ["F", 1.23, 1.24, -1.22], ["F", -1.23, -1.24, -1.23], ["F", 1.22, -1.24, 1.24], ["F", 1.22, 1.24, 1.24], ["F", -1.23, 1.24, -1.23], ["F", -1.24, -1.23, 1.23], ["F", -1.24, 1.24, 1.23], ["Ca", 2.82, 0.0, -2.76], ["Ca", 2.76, 0.0, 2.83], ["Ca", -2.77, 0.0, -2.82], ["Ca", 2.78, -2.81, -0.02], ["Ca", -0.03, -2.81, -2.78], ["Ca", 2.78, 2.82, -0.02], ["Ca", -0.03, 2.82, -2.79], ["Ca", -2.83, 0.0, 2.78]], "+2": [["F", -1.29, 1.3, 1.28], ["F", 1.29, 1.3, 1.29], ["F", -1.29, -1.3, 1.28], ["F", -1.28, 1.3, -1.29], ["F", 1.29, 1.3, -1.29], ["F", 1.29, -1.3, -1.28], ["F", -1.28, -1.3, -1.29], ["F", 1.28, -1.3, 1.29], ["Ca", -2.78, 0.0, 2.74], ["Ca", 2.74, 0.0, 2.78], ["Ca", 2.78, 0.0, -2.74], ["Ca", -2.74, 0.0, -2.78], ["Ca", -2.76, 2.78, 0.01], ["Ca", 0.01, 2.78, 2.76], ["Ca", 2.76, 2.78, -0.01], ["Ca", -0.01, 2.78, -2.76]], "+1": [["F", -1.35, 1.36, -1.36], ["F", -1.36, 1.36, 1.35], ["F", -1.35, -1.36, 1.35], ["F", -1.35, -1.36, -1.36], ["F", 1.36, 1.36, -1.35], ["F", 1.35, 1.36, 1.36], ["F", 1.36, -1.36, -1.35], ["F", 1.35, -1.36, 1.36], ["Ca", 2.77, 0.0, -2.74], ["Ca", -2.77, 0.0, 2.74], ["Ca", 2.74, 0.0, 2.77], ["Ca", -2.74, 0.0, -2.77], ["Ca", -2.75, 2.77, 0.01], ["Ca", 0.01, 2.77, 2.76], ["Ca", -2.75, -2.77, 0.01], ["Ca", 0.0, 2.77, -2.76]], "-1": [["F", 2.26, 0.24, 0.23], ["F", 1.01, -1.26, 1.76], ["F", 1.01, 1.77, -1.27], ["F", -1.91, -1.21, -1.18], ["F", -1.74, 1.6, -1.2], ["F", -1.73, -1.18, 1.63], ["F", 1.21, 1.88, 1.93], ["F", -1.89, 1.8, 1.85], ["Ca", 2.42, 0.29, -2.4], ["Ca", 2.43, -2.44, 0.33], ["Ca", -0.4, -2.5, -2.46], ["Ca", 2.38, 2.9, 0.3], ["Ca", 2.39, 0.26, 2.92], ["Ca", -0.41, 3.02, -2.5], ["Ca", -0.4, -2.5, 3.02], ["Ca", -3.08, -2.48, 0.29]], "-2": [["F", 2.22, 0.39, 0.4], ["F", -1.97, -1.04, -0.97], ["F", 1.22, -1.21, 2.21], ["F", 1.34, 2.22, -1.25], ["F", -1.93, 1.92, -1.06], ["F", -1.9, -1.1, 2.02], ["F", 1.16, 2.0, 2.13], ["Ca", 2.39, 0.44, -2.15], ["Ca", -0.39, -2.33, -2.23], ["Ca", 2.38, -2.25, 0.56], ["F", -1.9, 1.92, 2.05], ["F", 1.04, -3.55, -0.85], ["F", 1.0, -0.98, -3.54], ["Ca", -3.16, 0.42, -2.23], ["Ca", -0.4, 3.15, -2.24], ["Ca", 2.37, 3.05, 0.54]], "-3": [["F", -0.63, 1.61, 1.67], ["F", -0.64, -1.61, -1.67], ["F", 2.36, -1.49, -1.51], ["F", 2.38, 1.5, 1.54], ["Ca", -1.88, 0.1, -2.64], ["Ca", -1.87, -2.66, 0.09], ["Ca", -1.86, 2.68, -0.09], ["Ca", -1.86, -0.08, 2.68], ["F", 2.45, -1.57, 1.63], ["F", 2.49, 1.62, -1.57], ["F", -1.4, -2.27, 2.3], ["F", -1.4, 2.29, -2.31], ["F", -3.28, -1.35, -1.33], ["F", -3.27, 1.38, 1.39], ["Ca", 0.79, -2.69, 2.74], ["F", -3.44, 1.36, -1.3]]}}}, "notes": {"on all the methods": ["Charges from +3 to −3 were calculated, in a supercell of 60 atoms whose images lie 10.2 Å apart. There, at one mean-value k-point, away from Γ, VASP relaxed 101 defect structures with PBEsol, and then, with r²SCAN, the best at each charge that the defect held. A relaxation stops, often at its first step in the second functional, once it is predicted to gain under 4 meV more in the first or 8 meV in the second (16 after its first step), and that gain is counted. One that runs out of steps may have up to 50 meV left. The size correction (after Kumagai and Oba) uses a static permittivity of 7.2. Of the structures in PBEsol, 52 began from random distortions, at charges of +3, +2, +1, 0, −1, −2 and −3. Where PBEsol left other forms near the best there, the lowest few were relaxed in r²SCAN too. Last, 13 in PBEsol began from the best structure of a nearby charge. That stage, with its finds carried to nearby charges, lowered the first supercell's own state by 0.12 eV at −1 and 0.15 eV at −2. Since the first supercell's size can decide between close structures, one more of them, at a charge of −3, was relaxed in r²SCAN in a larger one too. No clearly lower state came of that.", "Only the nearest neighbours are listed, so longer bonds may be left out.", "Every value leaves out spin–orbit coupling, which in r²SCAN hardly changes the host's gap.", "The host was relaxed with its symmetry kept. On a coarser k-mesh that both codes took, VASP's gap with the supercell's PAW files differs from our DFT code's in HSE06 by −0.006 eV (−0.1%), and in DD-RSH-CAM by −0.030 eV (−0.2%).", "DD-RSH-CAM's share of exact exchange comes from the electronic permittivity in r²SCAN, and wasn't made self-consistent. Fitted to the screening in the random-phase approximation on r²SCAN's bands, its inverse range is 1.51 Å⁻¹.", "The search can still miss a lower structure. In 91 settled defects of a random sample, twelve further random starting structures at each charge that they held lowered the least energy at some Fermi level by over 0.1 eV in 11, in r²SCAN's first supercell. The median of those falls was 0.4 eV (17% of the gap), and the largest 1.9 eV. Counting unstable charges too, 27 of 424 states fell by over 0.1 eV. This record's values include no such further random structures.", "At a charge of −1 and −2, the stage with random starts replaced the search's earlier state, for a gain of under 0.5 eV. That earlier state didn't go on to any larger supercell or hybrid, where it could be the lower. ", "To scale any error here, 0.1 eV is 1.1% of this crystal's gap in HSE06. The tests and other runs of ours that the methods' notes cite mostly used earlier builds of the programs."], "on r²SCAN": ["In r²SCAN the two codes differ on the level (+3/+2) by 0.23 eV, or 2% of the gap.", "Aligned by the mean electrostatic potential, HSE06's valence-band top lies 1.04 eV below r²SCAN's, and its conduction-band bottom 0.37 eV above r²SCAN's, whose gap is 8.04 eV with the supercell's settings. Unless it is said below, a deep level stays put while those edges move, so its depth changes by that edge's shift.", "With r²SCAN, VASP also relaxed the states that are stable or nearly so in a larger supercell, of 117 atoms whose images lie 12.8 Å apart, and corrected them likewise. That changed their energies by +0.40 eV at +3, +0.02 eV at +2, +0.04 eV at +1, −0.01 eV at 0, +0.02 eV at −1, −0.01 eV at −2 and +0.08 eV at −3. The results include those changes, while the structures and the relaxation that follows a capture are the first cell's. Any other charge takes the change of the nearest one that was repeated. Counting from the valence-band top, the first cell alone gave (+3/+2) at 0.93 eV; (+2/+1) at 1.10 eV; (+1/−1) at 7.12 eV; (−1/−2) at 7.67 eV; (−2/−3) at 7.92 eV. A still larger cell might move (+3/+2) by up to as much again, either way.", "The level (+1/−1) takes more than one electron at once, but there the charge 0 lies 0.10 eV higher, so near that a negative U isn't shown.", "At a charge of +3, it has 8 F at 2.13 Å, where Ca had 8 F at 2.35 Å. At a charge of +2, with one unpaired electron, it has 8 F at 2.24 Å, where Ca had 8 F at 2.35 Å. At a charge of +1, it has 8 F at 2.35 Å, where Ca had 8 F at 2.35 Å. At a charge of −1, it has 6 F at 2.29 to 2.66 Å, where Ca had 8 F at 2.35 Å (of which 2 F are now 2.95 to 3.20 Å away), and lies 0.5 Å off the site, and one F atom has moved 2.3 Å off its site. At a charge of −2, with one unpaired electron and 79% of the atoms' spin on one Bi, it has 2 F at 2.29 to 2.44 Å, where Ca had 8 F at 2.35 Å (of which 6 F are now 2.80 to 3.39 Å away), and lies 0.7 Å off the site, and one F atom has moved 2.2 Å off its site.", "At a charge of −1 the defect can capture a hole from the valence-band top, which frees 7.01 eV. The atoms then rearrange, by 12.5 amu^½ Å in mass-weighted distance, and give 1.97 eV to phonons, so the emission peaks at 5.04 eV. Of that relaxation, 0.65 eV is the correction for the cell's size, mostly for the ions' polarisation beyond it. The motion and its forces are only those within the cell. An atom moves by 1.5 Å or more, even to the nearest copy of the final structure. Any error in HSE06's gap passes into these energies. So this capture's relaxation probably includes a step from one well to another, which one pair of parabolas doesn't describe, and no phonon energy, Huang–Rhys factor, barrier or width is given. This capture is at the level (0/−1), 7.01 eV above the valence-band top and 2.44 eV below the conduction-band bottom. That isn't among the levels above, since the state at a charge of 0 misses being stable by 0.10 eV where it comes nearest. In that state, with one unpaired electron and 77% of the atoms' spin on one Bi, it has 8 F at 2.39 to 2.82 Å, where Ca had 8 F at 2.35 Å. The hole is taken from its band's edge, though by this method it first traps itself in this crystal, by 1.76 eV, which would lower the zero-phonon line by as much. In our tests of an earlier version of this method in GaN, emission peaks were 0.15 to 0.9 eV too low, or 4 to 26% of its gap.", "Spin–orbit coupling is left out, and could move a level in the 6p shell of Bi by half an eV or more, though hardly one in its 6s shell. The search stops at a charge of −3, though the defect may have room for more electrons. So a level may be missing, and the formation energy too high where the Fermi level is high. Runs beyond it were made, but some didn't settle or moved atoms too far out for this cell.", "F₂ is taken as no richer than at 1000 K and 1 bar, and all else is at 0 K. With the Fermi level less than 4.80 eV above the valence-band top, or less than 1.09 eV below the conduction-band bottom, its energy is below zero, so it would form until it had pushed the Fermi level back.", "The size correction reaches 2.9 eV in the first supercell, so the energy at a charge of +3, +2 and −3 is less sure. The level (+3/+2) lies inside r²SCAN's own valence band, and would leave the gap if it moved with that edge to HSE06's. By this method, the last hole at a charge of +3 and +2 is bound hardly more deeply, if at all, than one that traps itself in the perfect crystal, which gains 1.76 eV with its self-interaction avoided. So it may belong or pass to the host, and those charges may not be stable. Its structure at a charge of −3 isn't described here, and may differ by bonds that are broken or made. HSE06 often makes so wide a gap too narrow, by a few tenths of an eV or, in the widest, by over 2 eV, so levels may lie further from one edge or both than is given, and one just inside the true gap may be missed. The edges' error also passes into the formation energies of charged states, and of those with a shallow or localised carrier.", "The chemical potentials rest on energies at 0 K in r²SCAN, by our DFT code, of the elements, the host and any competing phases, each relaxed within its symmetry and searched for lower magnetic states in small cells. Those phases were picked from lists of known and predicted crystals by earlier calculations and learned potentials' estimates, so one may have been missed. Unmeasured cells that seem to be only the host with a little of the guest weren't counted."], "on HSE06": ["Our DFT code then relaxed the perfect cell and seven of the defect's structures in HSE06, on the same lattice. The perfect cell's atoms hardly moved. The valence-band top is the perfect cell's highest level, moved by HSE06's step from its k-point to the true top, and the gap of 9.4 eV is HSE06's by our DFT code.", "At each structure's end our DFT code searched for a lower electronic state, with the net spin free. The atoms were held in that search, so it can miss a state that is lower only once they have moved. For the states that count it found none more than 0.03 eV lower.", "With r²SCAN, VASP also relaxed the states that are stable or nearly so in a larger supercell, of 117 atoms whose images lie 12.8 Å apart, and corrected them likewise. That changed their energies by +0.40 eV at +3, +0.02 eV at +2, +0.04 eV at +1, −0.01 eV at 0, +0.02 eV at −1, −0.01 eV at −2 and +0.08 eV at −3. HSE06 wasn't run in that cell, and its energies at those charges are given the same changes. A still larger cell might move a level by up to as much again, either way. Any other charge takes the change of the nearest one that was repeated.", "As the Fermi level rises through the gap, the defect's charge goes from +3 to +2, then +1, then −1, then −2, then −3. (+3/+2) lies 0.74 eV above the valence-band top and 8.70 eV below the conduction-band bottom. (+2/+1) lies 1.19 eV above the valence-band top and 8.26 eV below the conduction-band bottom. (+1/−1) lies 7.11 eV above the valence-band top and 2.33 eV below the conduction-band bottom. It takes more than one electron at once, but there the charge 0 lies 0.05 eV higher, so near that a negative U isn't shown. (−1/−2) lies 7.53 eV above the valence-band top and 1.92 eV below the conduction-band bottom. (−2/−3) lies 8.10 eV above the valence-band top and 1.34 eV below the conduction-band bottom.", "Counting from the valence-band top, the study from r²SCAN's energies, in the same gap, has (+3/+2) at 0.56 eV; (+2/+1) at 1.12 eV; (+1/−1) at 7.10 eV; (−1/−2) at 7.64 eV; (−2/−3) at 8.01 eV.", "At a charge of +3, it has 8 F at 2.11 Å, where Ca had 8 F at 2.35 Å. At a charge of +2, with one unpaired electron, it has 8 F at 2.23 Å, where Ca had 8 F at 2.35 Å. At a charge of +1, it has 8 F at 2.35 Å, where Ca had 8 F at 2.35 Å. At a charge of −2, with one unpaired electron and 63% of the atoms' spin on one Bi, it has 2 F at 2.27 to 2.44 Å, where Ca had 8 F at 2.35 Å (of which 6 F are now 2.81 to 3.39 Å away), and lies 0.7 Å off the site, and one F atom has moved 2.2 Å off its site.", "The defect's own relaxation in HSE06 gained 0.06 eV at +3, 0.03 eV at +2, 0.00 eV at +1, 0.01 eV at 0, 0.01 eV at −1, 0.03 eV at −2 and 0.02 eV at −3.", "The following capture's numbers are only for information, and aren't settled, since one of its two states isn't counted as stable. At a charge of −1 the defect can capture a hole from the valence-band top, which frees 7.06 eV. The atoms then rearrange, by 12.6 amu^½ Å in mass-weighted distance, and give 2.06 eV to phonons, so the emission peaks at 5.00 eV. Of that relaxation, 0.66 eV is the correction for the cell's size, mostly for the ions' polarisation beyond it. The motion and its forces are only those within the cell. An atom moves by 1.5 Å or more, even to the nearest copy of the final structure. Any error in HSE06's gap passes into these energies. So this capture's relaxation probably includes a step from one well to another, which one pair of parabolas doesn't describe, and no phonon energy, Huang–Rhys factor, barrier or width is given. This capture is at the level (0/−1), 7.06 eV above the valence-band top and 2.38 eV below the conduction-band bottom. That isn't among the levels above, since the state at a charge of 0 misses being stable by 0.05 eV where it comes nearest. In that state, with one unpaired electron and 63% of the atoms' spin on one Bi, it has 8 F at 2.39 to 2.82 Å, where Ca had 8 F at 2.35 Å.", "Spin–orbit coupling is left out, and could move a level in the 6p shell of Bi by half an eV or more, though hardly one in its 6s shell. The search stops at a charge of −3, though the defect may have room for more electrons. So a level may be missing where the Fermi level is high. Runs beyond it were made, but some didn't settle or moved atoms too far out for this cell.", "In the study in r²SCAN, the last hole at a charge of +3 and +2 is bound hardly more deeply, if at all, than one that traps itself in the perfect crystal, which gains 1.76 eV with its self-interaction avoided. So it may belong or pass to the host, and those charges may not be stable. HSE06 often makes so wide a gap too narrow, by a few tenths of an eV or, in the widest, by over 2 eV, so levels may lie further from one edge or both than is given, and one just inside the true gap may be missed."], "on DD-RSH-CAM": ["Our DFT code then relaxed the perfect cell and seven of the defect's structures in DD-RSH-CAM, on the same lattice. The perfect cell's atoms hardly moved. The valence-band top is the perfect cell's highest level, moved by DD-RSH-CAM's step from its k-point to the true top, and the gap of 13.3 eV is DD-RSH-CAM's by our DFT code. DD-RSH-CAM's share of exact exchange falls from 100% at short range to 46% at long range, which is the inverse of the crystal's electronic permittivity, and is half way between at 0.3 Å.", "At each structure's end our DFT code searched for a lower electronic state, with the net spin free. The atoms were held in that search, so it can miss a state that is lower only once they have moved. For the states that count it found none more than 0.03 eV lower.", "With r²SCAN, VASP also relaxed the states that are stable or nearly so in a larger supercell, of 117 atoms whose images lie 12.8 Å apart, and corrected them likewise. That changed their energies by +0.40 eV at +3, +0.02 eV at +2, +0.04 eV at +1, −0.01 eV at 0, +0.02 eV at −1, −0.01 eV at −2 and +0.08 eV at −3. DD-RSH-CAM wasn't run in that cell, and its energies at those charges are given the same changes. A still larger cell might move a level by up to as much again, either way. Any other charge takes the change of the nearest one that was repeated.", "As the Fermi level rises through the gap, the defect's charge goes from +3 to +1, then −1, then −2, then −3. (+3/+1) lies 3.80 eV above the valence-band top and 9.54 eV below the conduction-band bottom. It takes more than one electron at once, but there the charge +2 lies 0.02 eV higher, so near that a negative U isn't shown. (+1/−1) lies 9.80 eV above the valence-band top and 3.55 eV below the conduction-band bottom. It takes more than one electron at once, but there the charge 0 lies 0.04 eV higher, so near that a negative U isn't shown. (−1/−2) lies 10.19 eV above the valence-band top and 3.15 eV below the conduction-band bottom. (−2/−3) lies 10.86 eV above the valence-band top and 2.49 eV below the conduction-band bottom.", "Counting from the valence-band top, the study from r²SCAN's energies, in HSE06's gap of 9.4 eV, has (+3/+2) at 0.56 eV; (+2/+1) at 1.12 eV; (+1/−1) at 7.10 eV; (−1/−2) at 7.64 eV; (−2/−3) at 8.01 eV. That puts (+3/+2) 8.89 eV, (+2/+1) 8.33 eV, (+1/−1) 2.34 eV, (−1/−2) 1.81 eV and (−2/−3) 1.43 eV below HSE06's conduction-band bottom.", "At a charge of +3, it has 8 F at 2.06 Å, where Ca had 8 F at 2.35 Å. At a charge of +1, it has 8 F at 2.33 Å, where Ca had 8 F at 2.35 Å. At a charge of −1, it has 4 F at 2.20 to 2.62 Å, where Ca had 8 F at 2.35 Å (of which 4 F are now 2.74 to 3.29 Å away), and lies 0.6 Å off the site, and one F atom has moved 2.3 Å off its site. At a charge of −2, with one unpaired electron and 66% of the atoms' spin on one Bi, it has 2 F at 2.26 to 2.44 Å, where Ca had 8 F at 2.35 Å (of which 6 F are now 2.85 to 3.47 Å away), and lies 0.8 Å off the site, and one F atom has moved 2.2 Å off its site. At a charge of −3, it has 2 F at 2.39 Å, where Ca had 8 F at 2.35 Å (of which 6 F are now 3.26 to 3.46 Å away), and lies 0.9 Å off the site, and 2 F atoms have moved 1.5 to 1.6 Å away from the defect's site.", "The defect's own relaxation in DD-RSH-CAM gained 0.43 eV at +3, 0.15 eV at +2, 0.01 eV at +1, 0.02 eV at 0, 0.06 eV at −1, 0.08 eV at −2 and 0.08 eV at −3.", "The following capture's numbers are only for information, and aren't settled, since one of its two states isn't counted as stable. At a charge of +3 the defect can capture an electron from the conduction-band bottom, which frees 9.53 eV. Of that relaxation, 0.54 eV is the correction for the cell's size, mostly for the ions' polarisation beyond it. The motion and its forces are only those within the cell. By the forces that set off that motion, the phonons' mean energy is 69 meV, and so the Huang–Rhys factor is 33. That makes the band 0.93 eV wide at half its height in the cold, and 1.00 eV at 300 K. The two states' parabolas cross 5.9 eV up, which is the classical barrier to capture without light. Any error in DD-RSH-CAM's gap passes into these energies. This capture is at the level (+3/+2), 3.82 eV above the valence-band top and 9.53 eV below the conduction-band bottom. That isn't among the levels above, since the state at a charge of +2 misses being stable by 0.02 eV where it comes nearest. In that state, with one unpaired electron and 33% of the atoms' spin on one Bi, it has 8 F at 2.19 Å, where Ca had 8 F at 2.35 Å.", "Spin–orbit coupling is left out, and could move a level in the 6p shell of Bi by half an eV or more, though hardly one in its 6s shell. The search stops at a charge of −3, though the defect may have room for more electrons. So a level may be missing where the Fermi level is high. Runs beyond it were made, but some didn't settle or moved atoms too far out for this cell.", "In the study in r²SCAN, the last hole at a charge of +3 is bound hardly more deeply, if at all, than one that traps itself in the perfect crystal, which gains 1.76 eV with its self-interaction avoided. So it may belong or pass to the host, and that charge may not be stable. In our tests on seven alkali halides, DD-RSH-CAM's gap was within 0.45 eV of the measured one in five, and 0.8 and 1.3 eV too wide in the two fluorides. So this gap may be too wide, and levels may lie nearer one edge or both than is given."]}, "run_times": ["HSE06 single point, with a search for lower states, in our DFT code, 2 runs (60 atoms): 194 to 431 s each on 8 vCPUs (AMD EPYC, Intel Xeon).", "HSE06 relaxation, with a search for lower states, in our DFT code, 9 runs (60 atoms): 82 to 724 s each on 8 vCPUs (AMD EPYC, Intel Xeon).", "HSE06 band edges of the host in our DFT code (3 atoms): 7 s on 16 vCPUs (AMD EPYC).", "DD-RSH-CAM single point, with a search for lower states, in our DFT code, 2 runs (60 atoms): 270 to 477 s each on 8 vCPUs (AMD EPYC, Intel Xeon).", "DD-RSH-CAM relaxation, with a search for lower states, in our DFT code, 8 runs (60 atoms): 139 to 3,608 s each on 8 vCPUs (AMD EPYC, Intel Xeon).", "DD-RSH-CAM band edges of the host in our DFT code (3 atoms): 8 s on 16 vCPUs (AMD EPYC).", "HSE06 single point of a reference in our DFT code, 2 runs (1 to 2 atoms): 13 to 30 s each on 8 vCPUs (AMD EPYC).", "r²SCAN single point, with a search for lower states, in our DFT code, 7 runs (60 atoms): 30 to 184 s each on 8 vCPUs (AMD EPYC, Intel Xeon).", "r²SCAN single point of a reference in our DFT code, 2 runs (1 to 2 atoms): 3 to 11 s each on 8 vCPUs (AMD EPYC, Intel Xeon).", "G₀W₀ of the host in our DFT code (3 atoms): 6 s on 16 vCPUs (AMD EPYC).", "G₀W₀ of a doped supercell in our DFT code, 4 runs (60 atoms): 56 to 259 s each on 16 vCPUs (AMD EPYC)."]}